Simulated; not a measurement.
{"formula": "NaNbO3", "space_group": "Pbcm", "property": "the band gap in the modified Becke–Johnson potential, a semilocal stand-in for a hybrid", "method": {"name": "the mBJ potential, starting from the crystal as relaxed in r²SCAN", "program": "VASP 6.6.1", "run_in": "mBJ", "in_general": "Tran and Blaha's potential (2009) is made for gaps. It is self-consistent on the ground state's structure and magnetic order, without spin–orbit coupling. In our tests against measured gaps, it erred by 0.2 eV without bias for 29 common s–p semiconductors, where r²SCAN was 0.55 too low. mBJ averaged 0.7 too low for wide-gap insulators, 0.4 for empty d shells and 1.3 for copper(I). Open d shells can be far off. VASP gives the potential and its levels, and our own scripts find the band edges.", "caveats": ["The authors of mBJ fitted its two parameters to the measured band gaps of 23 solids, and this crystal may have been among them."]}, "structure": {"cell": {"a": 5.503, "b": 5.579, "c": 15.452}, "sites": [["Na", "4c", 0.2582, 0.25, 0], ["Na", "4d", 0.2598, 0.2034, 0.25], ["Nb", "8e", 0.2438, 0.724, 0.1252], ["O", "4c", 0.6827, 0.25, 0], ["O", "4d", 0.1812, 0.7752, 0.25], ["O", "8e", 0.0411, 0.0449, 0.1079], ["O", "8e", 0.4579, 0.0337, 0.6428]], "relaxed_in": "r²SCAN", "starting_structure": "a measured one from the Crystallography Open Database"}, "values": {"band_gap_in_mBJ_in_eV": 3.28, "excess_of_the_least_direct_gap_over_the_band_gap_in_mBJ_in_eV": 0}, "notes_on_the_results": {"notes": ["Band gap in mBJ, by VASP, on the structure that r²SCAN gave: 3.28 eV, direct, at Γ.", "The potential's strength c, which follows from the cell's mean of |∇ρ|/ρ, is 1.46. Becke and Johnson's own potential has c = 1.", "Band gap in r²SCAN itself, by our DFT code in the ground state: 2.91 eV, direct, at Γ."]}, "run_times": {"this_calculation": ["VASP, mBJ ground state and band-edge search (40 atoms, 18 k-points): 19 min on 16 vCPUs (AMD EPYC)."]}}